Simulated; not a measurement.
{"formula": "CrNi9Sb2", "space_group": "P4/mmm", "property": "relaxed structure and formation energy", "method": {"name": "r²SCAN", "program": "dft", "known_error": "On magnetic metals in our tests, it missed measured formation enthalpies by 0.08 eV per atom and volumes by 2% on average. Its competing phases and elements may have used any of our builds. Put on one zero, their energies agreed within 0.13 meV per atom in nine of ten, but about one magnetic run in fifty ended in another state."}, "notes": ["A learned potential took the relaxation's first steps, and DFT finished it. No distortion of lower symmetry was looked for, except any that an order of spins or orbitals brings, so the crystal may be unstable against one.", "The values with spin–orbit coupling rest on a further run, with no atom moved and the spins started along c. All the others leave it out.", "The hull is built from a list of measured and predicted phases of these elements, in the same method. Most of those were relaxed by a learned potential and then loosely by DFT, which in a few left the potential's cell as it was.", "In our tests the cohesive energies of 22 transition metals missed by 0.4 eV per atom on average, and a compound carries its elements' errors in proportion.", "The states at the Fermi level are averaged over about 0.1 eV.", "A label such as Ni1 counts that element's sites, in the structure's order.", "Our list of phases has no other structure of this formula, so none was compared.", "r²SCAN puts the magnetic metals Cr, Fe and Co too low in energy beside many of their compounds, so one that has been made can seem unstable, most of all where that element is among its competing phases. In our tests, the formation energies of CoSb, Co₂P, Zr₂Co, HfCo₂, FeGe, FeSi and Cr₃Si lay about 0.1 to 0.2 eV per atom above measured ones, but those of Pt's alloys with Cr or Fe (CrPt₃, FePt, FePt₃ and Fe₃Pt) lay about as far below.", "r²SCAN can give a metal moments that are too large, or that the real one lacks, and can choose the wrong order."], "values": {"formation_energy_eV_per_atom": -0.047, "energy_above_hull_meV_per_atom": 37, "cohesive_energy_eV_per_atom": 4.25, "band_gap_eV": 0.0, "states_at_fermi_level_per_eV_per_atom": 0.72, "unenhanced_sommerfeld_coefficient_mJ_per_K2_per_mol_of_atoms": 1.7, "density_g_per_cm3": 9.45, "volume_Å3_per_atom": 12.06, "magnetic_order": "ferromagnetic", "kind_of_order_is_decided_in_this_method": true, "net_moment_μB_per_formula_unit": 3.5, "formation_energy_with_spin_orbit_eV_per_atom": -0.045, "band_gap_with_spin_orbit_eV": 0.0, "states_at_fermi_level_with_spin_orbit_per_eV_per_atom": 0.73, "dimensions_of_bonding": 3, "is_polar": false, "nearest_neighbours_Å": {"Cr–Ni": 2.49, "Ni–Ni": 2.49, "Ni–Sb": 2.58}, "neighbours": {"Cr": "12 Ni (8 at 2.49 and 4 at 2.58 Å) [cuboctahedron]", "Ni1": "8 Ni at 2.49 Å and 4 Cr at 2.58 Å [cuboctahedron]", "Ni2": "8 Ni at 2.58 Å and 4 Sb at 2.63 Å [cuboctahedron]", "Ni3": "4 Sb at 2.58 Å and 8 Ni (4 at 2.58 and 4 at 2.64 Å) [cuboctahedron]", "Ni4": "2 Cr at 2.49 Å, 8 Ni (2 at 2.49, 4 at 2.58 and 2 at 2.64 Å) and 2 Sb at 2.59 Å [cuboctahedron]", "Sb": "12 Ni (4 at 2.58, 4 at 2.59 and 4 at 2.63 Å) [cuboctahedron]"}, "shortest_distances_of_other_pairs_Å": {"Cr–Sb": 3.54, "Cr–Cr": 3.65, "Sb–Sb": 3.65}, "lowest_mixture_of_other_formulas": [{"formula": "Ni", "share_of_atoms": 0.583}, {"formula": "NiSb", "space_group": "P6_3/mmc", "share_of_atoms": 0.333, "formation_energy_eV_per_atom": -0.255, "structure_is_from": "the Materials Project"}, {"formula": "Cr", "share_of_atoms": 0.083}], "energy_above_that_mixture_meV_per_atom": 37}, "structure": {"cell": {"a": 3.65, "c": 10.864}, "sites": [["Cr", "1a", 0, 0, 0], ["Ni", "1c", 0.5, 0.5, 0], ["Ni", "2e", 0, 0.5, 0.5], ["Ni", "2h", 0.5, 0.5, 0.3317], ["Ni", "4i", 0, 0.5, 0.1564], ["Sb", "2g", 0, 0, 0.3258]], "relaxed_in": "r²SCAN", "before_relaxation": {"source": "a calculated one from the Alexandria database", "space_group": "P4/mmm", "cell": {"a": 3.688, "c": 10.947}, "sites": [["Cr", "1a", 0, 0, 0], ["Ni", "1c", 0.5, 0.5, 0], ["Ni", "2e", 0, 0.5, 0.5], ["Ni", "2h", 0.5, 0.5, 0.33], ["Ni", "4i", 0, 0.5, 0.1549], ["Sb", "2g", 0, 0, 0.3262]]}}, "notes_on_the_results": {"notes": ["The formation energy is relative to antiferromagnetic bcc Cr, ferromagnetic fcc Ni and rhombohedral Sb."]}, "run_times": {"relaxation_and_ground_state": ["The learned potential PET-OMat, first guess at the structure, which DFT may not use (12 atoms): 9 s on 4 vCPUs (AMD EPYC).", "r²SCAN single point, 4 runs (12 atoms): from 15 s (256 k-points, light settings) to 35 s (100 k-points, spin-polarised) on 4 vCPUs (AMD EPYC), summing to 95 s.", "r²SCAN single point, 10 runs (spin-polarised): from 13 s (24 atoms, 128 k-points, light settings) to 1.7 min (48 atoms, 196 k-points) on 16 vCPUs, summing to 6.3 min.", "r²SCAN relaxation (12 atoms, 256 k-points, spin-polarised, 5 steps): 16 s on 16 vCPUs (AMD EPYC).", "r²SCAN single point with band energies (12 atoms, 784 k-points, bands at 156 k-points, spin-polarised): 30 s on 16 vCPUs (Intel Xeon).", "r²SCAN single point with density of states (12 atoms, 128 k-points, 1,024-point k-mesh for the density of states, spin-polarised): 15 s on 16 vCPUs (AMD EPYC).", "r²SCAN+SOC single point with density of states (12 atoms, 128 k-points, 1,024-point k-mesh for the density of states): 41 s on 16 vCPUs (AMD EPYC).", "Together these used 2.3 vCPU-hours."]}}